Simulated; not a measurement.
{"formula": "K2EuIrO6", "space_group": "Fm-3m", "property": "relaxed structure and formation energy", "method": {"name": "r²SCAN", "program": "our DFT code", "known_error": "On oxides and halides in our tests, it missed measured formation enthalpies by 0.07 eV per atom and volumes by 1% on average. Its competing phases and elements may have used any of our builds. Put on one zero, their energies agreed within 0.13 meV per atom in nine of ten, but about one magnetic run in fifty ended in another state."}, "notes": ["A learned potential took the relaxation's first steps, and DFT finished it. No distortion of lower symmetry was looked for, except any that an order of spins or orbitals brings, so the crystal may be unstable against one.", "The values with spin–orbit coupling rest on a further run, with no atom moved and the spins started along c. All the others leave it out. In our tests on six compounds, our DFT code and VASP differed by 0.01 eV per atom on average in the coupling's effect on the formation energy.", "The hull is built from a list of measured and predicted phases of these elements, in the same method. Most of those were relaxed by a learned potential and then loosely by DFT, which in a few left the potential's cell as it was.", "In our tests the cohesive energies of 22 transition metals missed by 0.4 eV per atom on average, and a compound carries its elements' errors in proportion.", "The states at the Fermi level are averaged over about 0.1 eV.", "The formation energy is relative to bcc K, distorted bcc Eu (antiferromagnetic in r²SCAN), fcc Ir and O₂ molecules.", "Our list of phases has no other structure of this formula, so none was compared.", "r²SCAN puts Eu's filled 4f levels too high, which narrows the gap of a compound of divalent Eu or closes it, and its volume can be 5% too small. It also binds trivalent Eu too weakly, by about 0.6 eV for each Eu atom beyond its usual error, in our test against measurement.", "Without a U, r²SCAN can turn an insulating oxide or halide with moments into a metal.", "The magnetic orders were compared without spin–orbit coupling, which is strong on Ir, and can change which is lowest.", "r²SCAN can give a metal moments that are too large, or that the real one lacks, and can choose the wrong order."], "caution": "Some of these results are doubtful; see the notes after them.", "structure": {"cell": {"a": 8.325}, "sites": [["K", "8c", 0.25, 0.25, 0.25], ["Eu", "4a", 0, 0, 0], ["Ir", "4b", 0.5, 0.5, 0.5], ["O", "24e", 0.2731, 0, 0]], "relaxed_in": "r²SCAN", "before_relaxation": {"source": "a guess, made by putting other elements into another crystal's structure, and relaxing or resizing it with learned potentials", "space_group": "Fm-3m", "cell": {"a": 8.35}, "sites": [["K", "8c", 0.25, 0.25, 0.25], ["Eu", "4a", 0, 0, 0], ["Ir", "4b", 0.5, 0.5, 0.5], ["O", "24e", 0.2721, 0, 0]]}}, "values": {"formation_energy_eV_per_atom": -1.703, "energy_above_hull_meV_per_atom": 3, "cohesive_energy_eV_per_atom": 4.51, "band_gap_eV": 0.0, "states_at_fermi_level_per_eV_per_atom": 0.46, "unenhanced_sommerfeld_coefficient_mJ_per_K2_per_mol_of_atoms": 1.08, "density_g_per_cm3": 5.97, "volume_Å3_per_atom": 14.42, "magnetic_order": "antiferromagnetic", "kind_of_order_is_decided_in_this_method": true, "net_moment_μB_per_formula_unit": 0.0, "formation_energy_with_spin_orbit_eV_per_atom": -1.722, "band_gap_with_spin_orbit_eV": 0.0, "states_at_fermi_level_with_spin_orbit_per_eV_per_atom": 0.48, "dimensions_of_bonding": 3, "is_polar": false, "nearest_neighbours_Å": {"Ir–O": 1.89, "Eu–O": 2.27, "K–O": 2.95}, "neighbours": {"K": "12 O at 2.95 Å [KO₁₂ cuboctahedron]", "Eu": "6 O at 2.27 Å [EuO₆ octahedron]", "Ir": "6 O at 1.89 Å [IrO₆ octahedron]", "O": "1 Ir at 1.89 Å, 1 Eu at 2.27 Å and 4 K at 2.95 Å"}, "shortest_distances_of_other_pairs_Å": {"K–Eu": 3.6, "K–Ir": 3.6}, "lowest_mixture_of_other_formulas": [{"formula": "K3IrO5", "space_group": "C2/m", "share_of_atoms": 0.525, "formation_energy_eV_per_atom": -1.322, "structure_is_from": "our own calculations"}, {"formula": "Eu6IrO12", "space_group": "R-3", "share_of_atoms": 0.317, "formation_energy_eV_per_atom": -2.709, "structure_is_by_analogy": true}, {"formula": "KIrO3", "space_group": "Pn-3", "share_of_atoms": 0.125, "formation_energy_eV_per_atom": -1.227, "structure_is_from": "the Materials Project"}, {"formula": "O2", "space_group": "C2/m", "share_of_atoms": 0.033, "formation_energy_eV_per_atom": -0.028, "structure_is_from": "the Materials Project"}], "energy_above_that_mixture_meV_per_atom": 3}, "notes_on_the_results": {"notes": ["Through its 6 O, Eu shares corners with 6 Ir. Through its 6 O, Ir shares corners with 6 Eu. That count leaves out K.", "The relaxed crystal is itself among the listed phases, one built by analogy with a form of K₂CaIrO₆.", "Its Eu has a moment of about 6 μB, which marks it as trivalent, or nearly so. The real trivalent ion has no moment in its ground state, since its orbital moment, which is left out here, cancels its spin. r²SCAN also puts its one empty majority-spin 4f level at or just above the Fermi level, which closes any real gap or makes it far too narrow.", "In its magnetic order, a distortion shifts atoms by up to 0.01 Å, which is averaged out in the structure that is given. Before that averaging, Eu has 6 O (2 at 2.26 and 4 at 2.28 Å)."]}, "run_times": {"relaxation_and_ground_state": ["The learned potential PET-OMat, first guess at the structure, which DFT may not use (10 atoms): 10 s on 4 vCPUs (AMD EPYC).", "Our DFT code, r²SCAN single point, 6 runs (10 atoms, spin-polarised): from 17 s (5×5×5 k-mesh, light settings) to 65 s (9×9×9 k-mesh) on 4 vCPUs (Intel Xeon), summing to 3.1 min.", "Our DFT code, r²SCAN single point (20 atoms, 108 k-points, spin-polarised, light settings): 20 s on 16 vCPUs (Intel Xeon).", "Our DFT code, r²SCAN relaxation (10 atoms, 7×7×7 k-mesh, spin-polarised, 5 steps): 39 s on 16 vCPUs (Intel Xeon).", "Our DFT code, r²SCAN single point, 7 runs (spin-polarised, light settings): from 14 s (10 atoms, 5×5×5 k-mesh) to 37 s (20 atoms, 108 k-points) on 4 vCPUs (Intel Xeon), summing to 3.0 min.", "Our DFT code, r²SCAN single point, 3 runs (20 atoms, 294 k-points, spin-polarised): 19 to 26 s each on 16 vCPUs (Intel Xeon), summing to 65 s.", "Our DFT code, r²SCAN relaxation, 5 runs (spin-polarised): from 14 s (10 atoms, 7×7×7 k-mesh, 6 steps) to 33 s (20 atoms, 150 k-points, 5 steps) on 16 vCPUs, summing to 1.9 min.", "Our DFT code, r²SCAN single point with band energies (20 atoms, 294 k-points, bands at 97 k-points, spin-polarised): 98 s on 16 vCPUs (Intel Xeon).", "Our DFT code, r²SCAN single point with density of states (20 atoms, 64 k-points, 512-point k-mesh for the density of states, spin-polarised): 25 s on 16 vCPUs (Intel Xeon).", "Our DFT code, r²SCAN+SOC single point with density of states (20 atoms, 64 k-points, 512-point k-mesh for the density of states): 67 s on 16 vCPUs (Intel Xeon).", "Together these used 2.3 vCPU-hours."]}}